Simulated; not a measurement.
{"formula": "CrC6O6", "space_group": "Pnma", "property": "a calculation that gave no result", "of": "relaxed structure and ground state", "method": {"name": "r²SCAN", "program": "ABINIT 10.8.3", "in_general": "The crystal is relaxed with density functional theory in ABINIT, a plane-wave PAW code, using r²SCAN, a meta-GGA functional, with spin. DFT starts from a learned potential's guess (PET-MAD or PET-OMat) where that lies near the starting structure, and from the starting structure too where the guess goes far. A few collinear magnetic orders are tried wherever a moment survives, and the relaxation keeps the starting symmetry unless such an order lowers it. All this is at 0 K, for perfectly ordered crystals, without zero-point energy, spin–orbit coupling, a Hubbard U or long-range dispersion forces. ABINIT's PAW files are the JTH set, which was made with PBE."}, "notes": ["Its times may leave out other runs that it had begun."], "structure": {"relaxed_in": null, "starting_structure": "a calculated one from the Materials Project", "before_relaxation": {"space_group": "Pnma", "cell": {"a": 11.506, "b": 10.864, "c": 6.204}, "sites": [["Cr", "4c", 0.1278, 0.25, 0.0609], ["C", "4c", 0.0393, 0.25, 0.804], ["C", "4c", 0.2177, 0.25, 0.3158], ["C", "8d", 0.0295, 0.1273, 0.1773], ["C", "8d", 0.224, 0.1256, 0.9426], ["O", "4c", 0.2726, 0.25, 0.4712], ["O", "4c", 0.4864, 0.25, 0.8535], ["O", "8d", 0.0311, 0.5528, 0.7538], ["O", "8d", 0.2192, 0.5491, 0.3697]]}}, "notes_on_the_results": {"notes": ["It was stopped before it finished."]}, "run_times": {"this_calculation": ["The learned potential PET-OMat, first guess at the structure, which DFT may not use (52 atoms): 15 s on 4 vCPUs (AMD EPYC).", "ABINIT, r²SCAN single point, 2 runs (52 atoms, spin-polarised, light settings): 25 min (8 k-points) and 33 min (12 k-points) on 16 vCPUs.", "The learned potential PET-OMat, finite-difference Hessian to precondition DFT's relaxation, 3 runs (52 atoms): 16 to 18 s each on 4 vCPUs (AMD EPYC), summing to 51 s.", "ABINIT, r²SCAN relaxation, unfinished, 2 runs (52 atoms): 8.0 h (8 k-points) and 8.0 h (12 k-points) on 16 vCPUs (Intel Xeon).", "ABINIT, r²SCAN relaxation (52 atoms, 4 k-points, 9 steps): 97 min on 16 vCPUs (AMD EPYC).", "Together these used 297 vCPU-hours."]}}